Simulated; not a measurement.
{"formula": "Mn15O20Br6", "space_group": "Fm-3m", "property": "a calculation that gave no result", "of": {"calculation": "the dielectric response"}, "method": {"name": "the dielectric response, for the crystal as relaxed in r²SCAN+U (U = 1.7 eV on Mn)", "program": "dft"}, "notes": ["Perturbation theory here doesn't take r²SCAN+U with spin. So this calculation moves atoms for the vibrations and the Born charges, and takes the electronic permittivity from HSE06, or failing that from PBEsol. It also repeats the whole in PBEsol, for comparison.", "The remaining notes are on the crystal's structure and ground state.", "In our tests on oxides of divalent Mn or Ni, the gap in r²SCAN with a U was mostly too narrow, by up to 1.8 eV.", "r²SCAN+U can choose the wrong magnetic order, or give one to a crystal that really has none."], "caution": "The crystal's structure or ground state is in some doubt; see the notes after the results.", "structure": {"cell": {"a": 13.07}, "sites": [["Mn", "4a", 0, 0, 0], ["Mn", "8c", 0.25, 0.25, 0.25], ["Mn", "48h", 0, 0.1756, 0.1756], ["O", "32f", 0.1002, 0.1002, 0.1002], ["O", "48g", 0.1003, 0.25, 0.25], ["Br", "24e", 0.3019, 0, 0]], "relaxed_in": "r²SCAN+U (U = 1.7 eV on Mn)", "starting_structure": "a calculated one from the Materials Project"}, "ground_state": {"method": "r²SCAN+U", "program": "dft", "energy_above_hull_meV_per_atom": 0, "magnetic_order": "antiferromagnetic"}, "notes_on_the_results": {"notes": ["It was stopped before it finished.", "The remaining notes are on the crystal's structure and ground state.", "In its magnetic order, a distortion shifts atoms by up to 0.01 Å, which is averaged out in the structure that is given."]}, "run_times": {"this_calculation": ["r²SCAN+U finite-difference Γ-point phonons with their ground state, unfinished (82 atoms, 36 k-points, spin-polarised): 6.7 h on 16 vCPUs (AMD EPYC)."]}}